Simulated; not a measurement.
{"formula": "NiPt2Au", "space_group": "R-3m", "property": "magnetic ground state among collinear orders", "method": {"name": "r²SCAN", "program": "dft", "known_error": "On metals of V to Ni other than oxides and halides in our tests, it told rightly whether a magnet has a net moment or is an antiferromagnet in 82 of 96, made strong magnets' net moments 14% too large on average, and gave moments to 13 of 22 that have no magnetic order. Its competing phases and elements may have used any of our builds. Put on one zero, their energies agreed within 0.13 meV per atom in nine of ten, but about one magnetic run in fifty ended in another state."}, "notes": ["The moments are spins alone, and a site's is that within a sphere whose radius is about 0.4 of its atom's shortest bond.", "The values with spin–orbit coupling rest on a further run, with no atom moved and the spins started along c. All the others leave it out.", "Moments that are too large can reverse the polarisation's sign, as they do in iron.", "In our tests r²SCAN made most magnetic metals' net moments too large, a few by over half. A weak moment can be several times too large, and even a large one may not be real."], "caution": "Some of these results are doubtful; see the notes after them.", "structure": {"cell": {"a": 2.774, "c": 26.977}, "sites": [["Ni", "3a", 0, 0, 0], ["Pt", "6c", 0, 0, 0.2583], ["Au", "3b", 0, 0, 0.5]], "relaxed_in": "r²SCAN", "starting_structure": "a calculated one from the Alexandria database"}, "values": {"magnetic_order": "ferromagnetic", "kind_of_order_is_decided_in_this_method": true, "net_moment_μB_per_formula_unit": 1.56, "magnetisation_T": 0.3, "site_moments_μB": {"Ni": 1.16, "Pt": 0.23}, "spin_polarisation_at_fermi_level_percent": -25, "with_spin_orbit": {"sizes_of_spin_moments_μB": {"Ni": 1.13, "Pt": 0.2}, "net_spin_moment_μB_per_formula_unit": 1.46}, "without_it_on_the_same_k_points": {"sizes_of_spin_moments_μB": {"Ni": 1.16, "Pt": 0.22}, "net_spin_moment_μB_per_formula_unit": 1.53}, "list_of_orders": [{"order": "parallel spins", "energy_meV_per_magnetic_atom": 0}, {"order": "spins opposed in none of the Ni–Ni pairs at 2.78 Å and all at 9.14 Å", "energy_meV_per_magnetic_atom": 7.6}, {"order": "spins opposed in 1/3 of the Ni–Ni pairs at 2.78 Å and 1/6 at 9.14 Å", "energy_meV_per_magnetic_atom": 45}, {"order": "spins opposed in 1/3 of the Ni–Ni pairs at 2.78 Å and 5/6 at 9.14 Å", "energy_meV_per_magnetic_atom": 51}]}, "ground_state": {"method": "r²SCAN", "program": "dft", "energy_above_hull_meV_per_atom": 27}, "notes_on_the_results": {"notes": ["By their coarse meshes of k-points, the list's energies can be several meV off.", "The polarisation is averaged over about 0.1 eV, and is negative since it favours the minority spin.", "This is the lowest state found from eight collinear starts. The list's distances and energies, per Ni, are from rougher runs with fewer k-points, on the structure relaxed from parallel spins. With the two compared states relaxed and with the full k-points, the best other state lies 4.6 meV per Ni higher. The list leaves out further states, from +53 up."]}}